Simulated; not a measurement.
{"formula": "Mg2Ag12Ga7", "space_group": "P-3", "property": "orbital make-up of the electronic states", "method": {"name": "r²SCAN, with Löwdin's projections of the states", "program": "our DFT code", "known_error": "In our tests on 61 crystals, our DFT code and VASP agreed within 0.05 eV on a centre and 1 point on a share nine times in ten, but another choice of orbitals often changes a share by 10 to 60% of itself, and typically moves a centre by 0.1 eV, or by 0.3 for an early metal's d and 0.7 for a metal's p."}, "notes": ["Our DFT code projects the states on free atoms' orbitals, made orthogonal by Löwdin's method, and our own script averages over energy, so counts and shares are approximate.", "A shell's centre is the mean energy of the middle 80% of its filled states, over all its element's atoms, and its marks are the means around their 10% and 90% points. Its count includes its share of the bonds, so a formally empty shell has one too.", "Energies are from the Fermi level, and states are counted down to −12 eV, or −17 for Ga 4s and Ga 4p. A shell may have gaps between its marks, so its centre is a mean and needn't be a level. Weight in a distant band can pull a mark far out, and the centre too.", "Densities of states are of both spins, and are converged to about 5%, except beside narrow peaks and in dips. Those at the Fermi level are averaged over about 0.1 eV, so beside a steep edge they take in its tail.", "The rest of the states lies in shells that aren't named, such as most elements' outer s, or in no orbital, as between the atoms. Most metals' empty p shells aren't projected on, so their neighbours' counts and shares take in part of that weight."], "structure": {"cell": {"a": 11.856, "c": 2.958}, "sites": [["Mg", "2d", "1/3", "2/3", 0.2506], ["Ag", "6g", 0.0738, 0.2449, 0.2532], ["Ag", "6g", 0.089, 0.4679, 0.7488], ["Ga", "1a", 0, 0, 0], ["Ga", "6g", 0.1349, 0.711, 0.7524]], "relaxed_in": "r²SCAN", "starting_structure": "a calculated one from the Alexandria database"}, "values": {"filled_shells": {"Ag 4d": {"electrons_per_atom": 9.8, "centre_eV": -5.35, "lower_mark_eV": -6.5, "upper_mark_eV": -4.1}, "Ga 4s": {"electrons_per_atom": 1.4, "centre_eV": -6.51, "lower_mark_eV": -9.2, "upper_mark_eV": -1.6}, "Ga 4p": {"electrons_per_atom": 2.6, "centre_eV": -3.44, "lower_mark_eV": -7.1, "upper_mark_eV": -0.5}}, "states_at_the_fermi_level_per_eV_per_atom": 0.3, "mean_states_per_eV_per_atom_in_ranges_from_the_fermi_level": {"−1.5 to 0 eV": 0.27, "−0.3 to 0 eV": 0.32, "0 to 0.3 eV": 0.28, "0 to 1.5 eV": 0.25}, "shares_at_the_fermi_level_percent": {"Ga 4p": 56, "Ag 4d": 13, "Ga 4s": 10, "the rest": 21}, "states_at_the_fermi_level_per_eV_per_atom_of_its_element": {"Ag 4d": 0.067, "Ga 4s": 0.095, "Ga 4p": 0.51}}, "ground_state": {"method": "r²SCAN", "program": "our DFT code", "energy_above_hull_meV_per_atom": 13, "magnetic_order": "none"}, "notes_on_the_results": {"notes": ["Within 1.5 eV of the Fermi level the density of states, per eV and atom and averaged over about 0.1 eV, is highest (0.33) at −0.10 eV. Within 1.5 eV of the Fermi level it is lowest (0.20) at +1.15 eV."]}, "run_times": {"this_property": ["Our DFT code, r²SCAN single point with density of states (21 atoms, 192 k-points, 1,078-point k-mesh for the density of states): 2.3 min on 16 vCPUs (Intel Xeon)."]}}